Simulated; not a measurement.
{"formula": "Ba2ThS6", "space_group": "P4_2/nmc", "property": "band gap under pressure", "method": {"name": "r²SCAN+rVV10, from cells of slightly less and more volume with the shape and atoms relaxed, at 0 K", "program": "dft", "known_error": "In our tests of r²SCAN on nine mostly stiff crystals without moments, the gap's dE/d ln V was on average 1.0 eV from the measured one and its dE/dP 7 meV per GPa, though a soft crystal's error per GPa can be many times that."}, "notes": ["The slopes leave out spin–orbit coupling, which can change them.", "The remaining notes are on the crystal's structure and ground state.", "The gap in r²SCAN+rVV10 is typically 20 to 30% too narrow, by our tests."], "values": {"gap_slope_with_pressure_meV_per_GPa": -33.7, "gap_slope_with_log_volume_eV": 1.74, "least_direct_gap_slope_with_log_volume_eV": 1.51, "hydrostatic_bulk_modulus_GPa": 51.6}, "structure": {"origin_choice": 2, "cell": {"a": 5.499, "c": 16.002}, "sites": [["Ba", "4c", 0.75, 0.25, 0.1132], ["Th", "2a", 0.75, 0.25, 0.75], ["S", "4d", 0.25, 0.25, 0.2233], ["S", "8g", 0.25, 0.5599, 0.4185]], "relaxed_in": "r²SCAN+rVV10", "starting_structure": "a measured one from the Crystallography Open Database"}, "ground_state": {"method": "r²SCAN+rVV10", "program": "dft", "energy_above_hull_meV_per_atom": 0, "band_gap_eV": 1.51, "band_gap_with_spin_orbit_eV": 1.52, "magnetic_order": "none"}, "notes_on_the_results": {"notes": ["With 2% less and more volume (steps of 0.02 in ln V), and the shape and atoms relaxed, the pressure changes by +1.08 and −0.99 GPa, which is a bulk modulus of 51.6 GPa. Each 1% of volume changes a by 0.27% and c by 0.46%.", "The r²SCAN+rVV10 gap changes by −35 meV when squeezed and by +34 meV when stretched, so dE/d ln V is 1.74 eV and dE/dP is −33.7 meV per GPa.", "The least direct gap changes by −31 meV when squeezed and by +30 meV when stretched, so its dE/d ln V is 1.51 eV and its dE/dP is −29.2 meV per GPa."]}, "run_times": {"this_property": ["r²SCAN+rVV10 relaxation in a fixed cell, 5 runs (18 atoms, 100 k-points): from 14 s (3 steps) to 19 s (4 steps) on 16 vCPUs (AMD EPYC), summing to 86 s.", "r²SCAN+rVV10 single point with band energies, 3 runs (18 atoms, bands at 24 k-points): from 7 s (16 k-points) to 10 s (18 k-points) on 16 vCPUs (AMD EPYC), summing to 26 s.", "Together these used 30 vCPU-minutes."]}}